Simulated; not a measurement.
{"formula": "RbCoZnH6", "space_group": "P312", "property": "refractive index and optical absorption", "method": {"name": "r²SCAN by independent particles, moved to HSE06's gap, without excitons, local fields, phonons or spin–orbit coupling", "program": "dft"}, "notes": ["The onsets share the error of HSE06's gap. In our tests on eight compounds of Cr, Fe, Co or Ni without moments, HSE06's gap was always wider than the measured one, by 0.5 to 2.3 eV, about as much as it lay above plain r²SCAN's.", "Coordinates of k are in the reciprocal axes of the conventional cell.", "The remaining notes are on the crystal's structure and ground state.", "The gap in r²SCAN is typically 20 to 30% too narrow, by our tests."], "caution": "Some of these results are doubtful; see the notes after them.", "structure": {"cell": {"a": 4.454, "c": 5.958}, "sites": [["Rb", "1a", 0, 0, 0], ["Co", "1d", "1/3", "2/3", 0.5], ["Zn", "1f", "2/3", "1/3", 0.5], ["H", "6l", 0.0517, 0.4, 0.3439]], "relaxed_in": "r²SCAN", "starting_structure": "a calculated one from the Alexandria database"}, "values": {"refractive_index_at_long_wavelengths": 1.87, "electronic_permittivity": 3.49, "refractive_index_at_589_nm": 1.91, "refractive_index_at_589_nm_by_polarisation": {"across c": 1.97, "along c": 1.79}, "birefringence_at_long_wavelengths": 0.156, "birefringence_at_589_nm": 0.181, "abbe_number": 26, "onset_of_direct_absorption_at_1_per_μm_eV": 4.1, "onset_above_band_gap_eV": 0.77, "onset_of_direct_absorption_at_10_per_μm_eV": 5.49, "direct_absorption_at_589_nm_per_μm": 0, "efficiency_of_an_ideal_solar_cell_0.5_μm_thick_by_direct_absorption_percent": 0.0}, "ground_state": {"method": "r²SCAN", "program": "dft", "energy_above_hull_meV_per_atom": 0, "magnetic_order": "none"}, "notes_on_the_results": {"notes": ["The shift to HSE06's gap, of 1.74 eV, is probably set by d or f levels. It would then be false for the other transitions, and this spectrum far from the real one.", "Every transition is moved up by 1.74 eV, which makes the least direct gap 4.01 eV, as in HSE06. The band gap in HSE06 is 3.33 eV, and without phonons nothing is absorbed between the two.", "The transition across r²SCAN's least direct gap, at a point near k = (0.33, 0.33, 0.33), is forbidden or nearly so: its Kane energy 2|p|²/m is under 0.01 eV. The first transition at that point whose mean Kane energy is 1 eV or more lies 1.52 eV higher.", "The polarisations' onsets lie close together: their spread, from where one reaches 1 per μm to where all do, is 0.08 eV.", "Up to 11 eV, the mean ε₂, smoothed by 0.1 eV, has peaks of 0.53 at 4.5 eV, 5.4 at 5.9 eV, 5.5 at 7.2 eV and 4.2 at 8.7 eV.", "If this gap lies between the filled and the empty d levels of Co, HSE06 may overstate it, since in pyrite it sets such levels over 1 eV farther apart than GW does (Zhang and Jiang, 2021, Front. Chem. 9, 747972). The onsets would then be too high, and the index too low."], "on_the_method": {"known_error": "In our test on pyrite, in which so large a shift was set by d levels, this method put the edge of absorption over 1 eV too high."}}, "run_times": {"this_property": ["HSE06 single point with band energies (9 atoms, 81 k-points, bands at 5 k-points): 14 s on 16 vCPUs (Intel Xeon).", "r²SCAN single point with independent-particle optics (9 atoms, 245 k-points, 52 bands, k·p interpolation between the k-points): 19 s on 4 vCPUs (AMD EPYC).", "r²SCAN single point with independent-particle optics (9 atoms, 245 k-points, 1 k-point for the optics, 18 empty bands): 8 s on 4 vCPUs (AMD EPYC).", "Together these used 5.5 vCPU-minutes."]}}